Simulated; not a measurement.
{"formula": "NaLiCuF4", "space_group": "Imma", "property": "magnetic ground state among collinear orders", "method": {"name": "r²SCAN", "program": "dft", "known_error": "On insulators without a U in our tests, it told rightly whether a magnet has a net moment or is an antiferromagnet in 124 of 135, missed measured ordered moments by 0.4 μB on average, and gave an order to 9 of 22 that really have none. Its competing phases and elements may have used any of our builds. Put on one zero, their energies agreed within 0.13 meV per atom in nine of ten, but about one magnetic run in fifty ended in another state."}, "notes": ["The moments are spins alone, and a site's is that within a sphere whose radius is about 0.4 of its atom's shortest bond.", "A label such as F1 counts that element's sites, in the structure's order."], "caution": "Some of these results are doubtful; see the notes after them.", "values": {"magnetic_order": "antiferromagnetic", "kind_of_order_is_decided_in_this_method": false, "net_moment_μB_per_formula_unit": 0.0, "site_moments_μB": {"Cu": [0.77, -0.77], "F1": [0.06, -0.06], "F2": [0.04, -0.04]}, "list_of_orders": [{"order": "the ground state's order (spins opposed in none of the Cu–Cu pairs at 3.34 Å, all at 4.84 Å and none at 6.72 Å)", "energy_meV_per_magnetic_atom": -0.5}, {"order": "spins opposed in none of the Cu–Cu pairs at 3.34 Å, half at 4.84 Å and all at 6.72 Å", "energy_meV_per_magnetic_atom": -0.4}, {"order": "parallel spins", "energy_meV_per_magnetic_atom": 0}, {"order": "spins opposed in half of the Cu–Cu pairs at 3.34 Å, half at 4.84 Å and none at 6.72 Å", "energy_meV_per_magnetic_atom": 0.1}, {"order": "spins opposed in all of the Cu–Cu pairs at 3.34 Å, none at 4.84 Å and none at 6.72 Å", "energy_meV_per_magnetic_atom": 0.5}]}, "structure": {"cell": {"a": 6.718, "b": 6.685, "c": 6.973}, "sites": [["Na", "4e", 0, 0.25, 0.6135], ["Li", "4c", 0.25, 0.25, 0.25], ["Cu", "4a", 0, 0, 0], ["F", "8h", 0, 0.053, 0.2644], ["F", "8i", 0.1928, 0.25, 0.979]], "relaxed_in": "r²SCAN", "starting_structure": "a calculated one from the Alexandria database"}, "ground_state": {"method": "r²SCAN", "program": "dft", "energy_above_hull_meV_per_atom": 50}, "notes_on_the_results": {"notes": ["By their coarse meshes of k-points, the list's energies can be several meV off.", "The magnetic order is undecided, since the lowest states are too close to rank with confidence. One of them has a net moment of 1.0 μB per formula unit, and the values are for another. Spins are parallel out to 3.34 Å, and opposed in all of the Cu–Cu pairs at 4.84 Å and in all at 5.88 Å. The spins form alternating (001) layers, 3.5 Å apart.", "This is the lowest state found from 14 collinear starts. The list's distances and energies, per Cu, are from rougher runs with fewer k-points, on the structure relaxed from parallel spins. With the full k-points, and relaxed only where that promised a gain, this state lies 0.5 meV per Cu below parallel spins. Relaxing this order promised next to no gain, so its structure is the one to which the parallel start relaxed. The gap depends on the order: in r²SCAN and on the same k-points, another state, with a net moment of 1.0 μB per formula unit, has a gap that is 0.16 eV narrower. In the rougher runs, an opposed order at +0.5 meV per Cu has a gap in r²SCAN that is 0.44 eV wider than parallel spins'. The list leaves out further states, from +0.3 up.", "Without a U, the gap in r²SCAN of a compound with moments on an open d shell can be several times too narrow."]}}